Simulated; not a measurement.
{"material": "amorphous Si₄₁N₃₀H₂₉ at 2.366 g/cm³", "family": "covalent amorphous films", "design": {"base": "Si", "second": "N", "second_percent": 30, "third": "H", "third_percent": 29, "fourth": null, "fourth_percent": 0, "packing": 94}, "nominal_atomic_percent": {"H": 29.0, "N": 30.0, "Si": 41.0}, "method": "One cell of this glass, which learned potentials quenched from the melt and DFT then relaxed. One cell's values scatter about the glass's. Springs hindered gas molecules from forming while it was hot, and where there is Si they also hinder any O from bonding to C or H. The density is an input. So fast a quench leaves far more dangling bonds than a real film has, and the composition may really crystallise or unmix. VASP then calculated the cells in r²SCAN+rVV10 at one k-point, without spin. A cell counts as relaxed if no force is over 0.15 eV/Å. A learned potential proposes how the ions follow a strain or a field, and directions in which it slides are pinned. That can leave one cell's modulus a fifth too high. The moduli are Voigt's averages, an upper bound. Neighbours are counted within 0.4 Å of the sum of their covalent radii but not across four-membered rings, and their means are over the atoms other than hydrogen. The mean bond length averages each kind of bond's median, and leaves out bonds to hydrogen. The formation energy is from the elements' crystals and molecules, whose runs had their own cutoff and k-meshes, with no correction. The electrons' responses are plain r²SCAN's. The spectrum is of independent electrons on a finer mesh, with the empty bands raised by HSE06's shift. The index is at 633 nm, from ε∞ in a finite field, with that spectrum's dispersion. A defect's absorption can pull a cell's index below √ε∞.", "check_against_measurements": {"summary": "Against measurements on deposited films, at their measured densities, this method's mean error, and its root-mean-square error in a change, were: Young's modulus 15% high and 31% (9 cases, and 4 with no value); index 31% high and 76% (10 cases, and 7 with no value); dielectric constant κ 4% low and 23% (13 cases, and 1 with no value). Over amorphous materials of all sorts, they were 1% high and 2% for 50 bond lengths, and 1% high and 13% for 53 coordination numbers. The index did no better than predicting no change. No formation energy or thermal conductivity was compared.", "properties": {"Young's modulus": {"bar": "missed, with an error in a change of 31%, against a bar of 22% and 143% for predicting no change", "least_change_taken_as_resolved": "37%"}, "dielectric constant κ": {"bar": "missed, with an error in a change of 23%, against a bar of 15% and 40% for predicting no change", "least_change_taken_as_resolved": "27%"}, "mean bond length": {"bar": "missed, with an error in a change of 2.7% among films, against a bar of 2% and 22% for predicting no change", "least_change_taken_as_resolved": "4%"}, "mean coordination number": {"bar": "missed, with an error in a change of 13% (15% among films), against a bar of 10% and 69% for predicting no change", "least_change_taken_as_resolved": "17%"}}, "failed": {"refractive index": "an error in a change of 76%, against a bar of 3.5% and 18% for predicting no change"}}, "atoms_in_the_cell": {"H": 36, "N": 38, "Si": 51}, "density_g_per_cm3": 2.366, "youngs_modulus_gpa": 127.612, "mean_coordination": 3.596, "mean_bond_length_angstrom": 1.86, "formation_energy_ev_per_atom": -0.532, "pressure_gpa": 0.014, "static_dielectric_constant": 7.947, "refractive_index": 2.345, "bulk_modulus_gpa": 77.439, "shear_modulus_gpa": 52.072, "electronic_dielectric_constant": 4.926, "hse06_gap_between_levels_at_gamma_ev": 1.827, "failures": [], "structure_from_the_learned_potential": {"cubic_cell_side_angstrom": 11.198, "positions_angstrom": {"H": [[6.529, 2.282, 6.355], [8.985, 0.973, 0.357], [4.18, 4.335, 1.168], [7.652, 5.245, 4.338], [3.907, 8.449, 1.621], [11.177, 3.128, 2.756], [7.491, 2.11, 4.207], [9.449, 4.29, 3.161], [4.102, 6.194, 2.696], [8.058, 1.525, 10.061], [1.507, 3.621, 9.727], [5.929, 5.932, 5.274], [1.607, 6.09, 4.472], [7.937, 10.598, 1.666], [6.162, 7.505, 3.384], [10.366, 0.928, 9.625], [8.788, 0.137, 3.692], [7.315, 4.729, 6.647], [1.218, 11.166, 5.935], [10.614, 1.321, 4.024], [2.454, 5.95, 9.244], [4.314, 5.719, 9.677], [3.592, 2.076, 2.948], [10.513, 10.986, 1.411], [5.292, 3.013, 4.069], [8.508, 7.201, 5.68], [2.77, 3.707, 7.709], [1.395, 3.578, 1.306], [10.893, 2.408, 0.5], [3.797, 5.075, 4.586], [3.709, 6.561, 0.378], [10.478, 3.438, 9.465], [8.737, 2.947, 5.217], [4.902, 4.054, 6.429], [4.574, 8.22, 4.19], [9.205, 2.279, 2.242]], "N": [[8.789, 9.743, 10.592], [3.78, 10.588, 3.153], [0.583, 8.174, 5.955], [10.736, 7.133, 3.511], [6.824, 8.389, 1.027], [1.461, 11.104, 10.333], [6.501, 5.489, 11.19], [8.344, 6.316, 2.003], [5.873, 2.584, 0.016], [10.313, 1.22, 6.444], [1.405, 0.858, 2.584], [0.533, 7.344, 8.256], [3.611, 2.086, 9.581], [8.719, 5.201, 8.773], [6.478, 8.789, 6.371], [8.624, 3.624, 0.014], [3.914, 10.516, 9.414], [2.163, 8.399, 10.175], [11.076, 10.288, 7.967], [10.983, 9.868, 3.692], [6.997, 3.79, 2.251], [6.507, 6.73, 8.587], [8.685, 8.245, 8.04], [4.123, 8.071, 8.005], [8.402, 2.684, 7.762], [9.156, 9.803, 5.798], [2.15, 8.309, 3.704], [1.548, 9.637, 1.473], [6.206, 11.018, 11.098], [8.439, 8.748, 3.339], [3.758, 0.748, 0.735], [1.263, 1.543, 8.149], [8.467, 11.056, 8.086], [6.052, 3.961, 8.878], [6.455, 9.437, 9.0], [5.975, 1.021, 2.464], [6.037, 1.155, 8.622], [8.621, 7.191, 10.561]], "Si": [[3.66, 10.635, 5.088], [3.095, 0.858, 2.32], [5.655, 10.687, 3.322], [2.986, 9.14, 8.786], [5.938, 10.368, 5.687], [8.236, 6.837, 8.949], [5.301, 2.552, 9.569], [5.589, 10.751, 9.521], [9.297, 10.021, 4.102], [7.876, 1.331, 8.652], [4.667, 5.341, 5.752], [0.074, 4.521, 5.91], [7.487, 6.823, 0.575], [11.112, 6.065, 0.023], [0.403, 0.372, 9.069], [0.436, 10.66, 2.302], [3.316, 8.35, 4.992], [5.63, 1.196, 6.781], [5.751, 5.542, 9.608], [0.362, 5.592, 3.759], [0.506, 8.386, 4.244], [3.502, 5.609, 1.484], [1.817, 3.014, 5.257], [0.596, 2.06, 3.539], [0.872, 8.944, 7.541], [7.456, 9.929, 0.453], [9.457, 7.626, 2.42], [8.203, 9.613, 9.001], [7.575, 4.173, 7.977], [3.091, 0.536, 10.351], [1.076, 9.463, 11.019], [6.795, 8.674, 2.748], [5.492, 1.083, 0.816], [2.269, 2.808, 8.762], [2.883, 9.132, 2.405], [5.833, 8.218, 7.952], [8.218, 8.458, 6.37], [9.908, 8.335, 0.07], [3.604, 1.577, 5.826], [9.764, 10.895, 6.983], [9.541, 2.753, 6.434], [6.977, 3.87, 0.521], [1.006, 6.611, 6.756], [9.454, 2.289, 0.792], [1.386, 6.89, 9.694], [3.386, 6.945, 6.795], [9.684, 4.52, 10.103], [8.12, 4.918, 2.981], [0.881, 1.31, 6.468], [6.433, 2.505, 3.281], [1.25, 5.02, 1.635]]}}, "structure_relaxed_by_dft": {"cubic_cell_side_angstrom": 11.198, "positions_angstrom": {"H": [[6.485, 2.388, 6.49], [8.983, 0.96, 0.328], [4.163, 4.322, 1.147], [7.724, 5.18, 4.349], [3.91, 8.427, 1.621], [11.198, 3.145, 2.712], [7.219, 2.283, 4.376], [9.52, 4.296, 3.082], [4.202, 6.146, 2.721], [8.099, 1.511, 10.07], [1.476, 3.57, 9.753], [5.947, 5.93, 5.237], [1.632, 6.077, 4.494], [7.932, 10.626, 1.658], [6.142, 7.515, 3.401], [10.346, 0.959, 9.601], [8.804, 0.171, 3.698], [7.309, 4.737, 6.644], [1.218, 11.164, 5.874], [10.608, 1.37, 4.025], [2.5, 5.948, 9.239], [4.288, 5.708, 9.67], [3.561, 2.099, 2.956], [10.49, 11.035, 1.438], [5.05, 3.2, 3.8], [8.499, 7.172, 5.668], [2.755, 3.727, 7.72], [1.443, 3.6, 1.309], [10.902, 2.385, 0.495], [3.787, 5.068, 4.608], [3.78, 6.589, 0.406], [10.501, 3.446, 9.436], [8.744, 2.92, 5.182], [4.949, 4.049, 6.433], [4.58, 8.179, 4.222], [9.215, 2.247, 2.251]], "N": [[8.786, 9.735, 10.59], [3.784, 10.577, 3.174], [0.59, 8.166, 5.957], [10.75, 7.13, 3.496], [6.833, 8.382, 1.023], [1.437, 11.101, 10.337], [6.517, 5.479, 11.174], [8.342, 6.319, 2.01], [5.878, 2.577, 0.021], [10.311, 1.206, 6.45], [1.413, 0.846, 2.604], [0.572, 7.343, 8.263], [3.609, 2.078, 9.593], [8.71, 5.189, 8.784], [6.491, 8.815, 6.381], [8.642, 3.617, 0.018], [3.895, 10.514, 9.417], [2.162, 8.395, 10.176], [11.083, 10.292, 7.962], [10.978, 9.864, 3.692], [7.031, 3.784, 2.239], [6.504, 6.734, 8.598], [8.686, 8.231, 8.042], [4.102, 8.054, 7.99], [8.407, 2.675, 7.758], [9.156, 9.787, 5.792], [2.155, 8.316, 3.706], [1.548, 9.637, 1.475], [6.191, 11.013, 11.101], [8.441, 8.759, 3.317], [3.755, 0.735, 0.748], [1.274, 1.537, 8.126], [8.451, 11.043, 8.078], [6.053, 3.952, 8.883], [6.438, 9.43, 8.999], [5.962, 1.042, 2.494], [6.035, 1.141, 8.645], [8.64, 7.182, 10.57]], "Si": [[3.674, 10.603, 5.182], [3.105, 0.851, 2.346], [5.66, 10.699, 3.357], [2.982, 9.138, 8.788], [5.966, 10.414, 5.702], [8.237, 6.829, 8.964], [5.299, 2.545, 9.573], [5.575, 10.746, 9.521], [9.29, 10.033, 4.094], [7.883, 1.322, 8.661], [4.695, 5.332, 5.75], [0.092, 4.474, 5.912], [7.488, 6.818, 0.577], [11.112, 6.06, 0.028], [0.39, 0.388, 9.065], [0.428, 10.663, 2.306], [3.316, 8.331, 5.001], [5.609, 1.243, 6.789], [5.738, 5.539, 9.606], [0.384, 5.592, 3.77], [0.512, 8.39, 4.243], [3.543, 5.624, 1.501], [1.843, 2.989, 5.221], [0.602, 2.079, 3.509], [0.874, 8.941, 7.544], [7.451, 9.931, 0.454], [9.468, 7.631, 2.401], [8.192, 9.599, 9.0], [7.568, 4.162, 7.971], [3.077, 0.531, 10.366], [1.069, 9.451, 11.026], [6.786, 8.668, 2.748], [5.492, 1.078, 0.835], [2.268, 2.803, 8.767], [2.893, 9.133, 2.404], [5.823, 8.213, 7.94], [8.221, 8.439, 6.363], [9.927, 8.338, 0.08], [3.669, 1.578, 5.742], [9.752, 10.877, 6.983], [9.529, 2.731, 6.417], [6.989, 3.864, 0.518], [0.99, 6.592, 6.752], [9.457, 2.269, 0.799], [1.416, 6.863, 9.706], [3.376, 6.904, 6.795], [9.691, 4.501, 10.093], [8.165, 4.897, 2.963], [0.875, 1.29, 6.447], [6.292, 2.591, 3.281], [1.279, 5.044, 1.64]]}}, "run_times": ["melt and quenches on learned NEPs in LAMMPS, and an anneal on PET-MAD-S 1.6, 6 runs (125 to 126 atoms): 5,093 to 6,579 s each on 4 vCPUs (AMD EPYC).", "r²SCAN+rVV10 relaxation in VASP, 6 runs (125 to 126 atoms): 405 to 4,115 s each on 16 vCPUs (AMD EPYC).", "r²SCAN response to a field in VASP, 4 runs (125 to 126 atoms): 969 to 1,302 s each on 16 vCPUs (AMD EPYC, Intel Xeon).", "r²SCAN+rVV10 force constants in VASP, 4 runs (125 to 126 atoms): 725 to 873 s each on 16 vCPUs (AMD EPYC, Intel Xeon).", "r²SCAN+rVV10 elastic constants in VASP, 6 runs (125 to 126 atoms): 729 to 1,375 s each on 16 vCPUs (AMD EPYC, Intel Xeon).", "HSE06 levels in VASP, 4 runs (125 to 126 atoms): 118 to 181 s each on 16 vCPUs (AMD EPYC, Intel Xeon).", "r²SCAN optical spectrum in VASP, 4 runs (125 to 126 atoms): 487 to 755 s each on 16 vCPUs (AMD EPYC)."]}